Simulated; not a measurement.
{"formula": "ScNiC2", "space_group": "P4/nmm", "property": "surface energy and work function", "of": {"face": "(1 1 1)", "termination": "C, with ScC at 0.41 Å beneath it as cut"}, "method": {"name": "r²SCAN on a slab", "program": "dft", "known_error": "In our r²SCAN tests, work functions were 0.2 eV too low on average and up to 0.7 (37 faces of 16 crystals), and five elements' mean surface energies within 21% of measurement; compounds' are untested."}, "notes": ["The slab has no spin, so any moment that Ni would take up at the face is left out.", "The surface stress is rough: in our test on one face of a metal, it went from 0.8 to 1.9 N/m with the mesh and the thickness.", "The cut breaks 22.1 Sc–C (2.37 to 2.70 Å), 16.6 Sc–Sc (3.29 to 3.35 Å), 11.1 Ni–C (2.06 Å), 11.1 Sc–Ni (3.00 Å) and 5.5 Ni–Ni (2.37 Å) bonds per nm², for the two new faces together.", "The slab is bare and stoichiometric. A learned potential (PET-OMat) chose its cut and starting positions, from which r²SCAN relaxed it. A reconstruction may have been missed, and no other thickness was tried.", "The remaining notes are on the crystal's structure and ground state.", "A real form can lie above another if it is made at high pressure or temperature. DFT can also misrank two forms, as r²SCAN puts rutile above anatase, and hcp Co above bcc."], "caution": "The crystal's structure or ground state is in some doubt; see the notes after the results.", "values": {"surface_energy_J_per_m2": 1.36, "work_function_eV": 3.76, "tensile_surface_stress_averaged_over_directions_N_per_m": 2.1, "outer_atoms_move_out_from_slab_middle_A": {"C": -0.19}}, "structure": {"origin_choice": 2, "cell": {"a": 3.347, "c": 7.257}, "sites": [["Sc", "2c", 0.25, 0.25, 0.3429], ["Ni", "2a", 0.75, 0.25, 0], ["C", "2c", 0.25, 0.25, 0.6466], ["C", "2c", 0.25, 0.25, 0.8355]], "relaxed_in": "r²SCAN", "starting_structure": "a calculated one from the Materials Project", "slab": {"atoms": 40, "thickness_A": 11.2, "surface_cell": {"a": 4.73, "b": 7.99, "gamma": 72.8}}}, "ground_state": {"method": "r²SCAN", "program": "dft", "energy_above_hull_meV_per_atom": 19, "magnetic_order": "none"}, "notes_on_the_results": {"notes": ["The remaining notes are on the crystal's structure and ground state.", "The crystal lies 19 meV per atom above another structure of this formula, one built by analogy with a form of LuNiC₂, in space group Amm2."]}, "run_times": {"this_property": ["The learned potential PET-OMat, first guess at the structure, which DFT may not use (8 atoms): 9 s on 4 vCPUs (AMD EPYC).", "The learned potential PET-OMat, screening and relaxations of candidate slabs, 3 runs (at most 112 atoms): from 35 s (1 face) to 6.5 min (13 faces) on 16 vCPUs, summing to 8.0 min.", "r²SCAN relaxation in a fixed cell, 3 runs (cell with vacuum): from 10 s (16 atoms, 121 k-points, 5 steps) to 49 s (40 atoms, 64 k-points, 6 steps) on 16 vCPUs (AMD EPYC), summing to 87 s.", "r²SCAN single point, 2 runs (cell with vacuum): 44 s (32 atoms, 136 k-points) and 59 s (40 atoms, 84 k-points) on 16 vCPUs (AMD EPYC).", "r²SCAN single point, 4 runs: from 16 s (8 atoms, 2,601 k-points) to 70 s (8 atoms, 2,436 k-points) on 4 vCPUs (AMD EPYC), summing to 2.3 min.", "Together these used 3.1 vCPU-hours.", "These runs were for 3 cuts of its faces together."]}}